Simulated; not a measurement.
{"formula": "Ag12Au3Ga", "space_group": "P4/mmm", "property": "Mössbauer parameters", "of": {"nucleus": "197Au"}, "method": {"name": "r²SCAN", "program": "dft", "known_error": "In our tests on ten salts, and no alloy, its splittings missed the measured ones by 0.4 mm/s on average, and by as much where they were small."}, "notes": ["The parameters are for atoms at rest. They are calculated with harder PAW data than usual. Velocities are for the γ ray of 77.3 keV. The splitting has the sign of eQVzz, for the ground level's tabulated quadrupole moment Q of +547 mb (Stone, IAEA, INDC(NDS)-0833, 2021). A site's number counts its element's sites in the structure's order.", "Spin–orbit coupling is left out, which can move the gradients at and beside Au. In our tests it moved some heavy elements' by next to nothing, and Bi's in Bi₂Se₃ by over half."], "caution": "Some of these results are doubtful; see the notes after them.", "structure": {"cell": {"a": 4.107, "c": 16.339}, "sites": [["Ag", "1a", 0, 0, 0], ["Ag", "1b", 0, 0, 0.5], ["Ag", "2g", 0, 0, 0.2517], ["Ag", "4i", 0, 0.5, 0.1256], ["Ag", "4i", 0, 0.5, 0.3774], ["Au", "1c", 0.5, 0.5, 0], ["Au", "2h", 0.5, 0.5, 0.2508], ["Ga", "1d", 0.5, 0.5, 0.5]], "relaxed_in": "r²SCAN", "starting_structure": "a calculated one from the Alexandria database"}, "values": {"sites": {"Au1": {"isomer_shift_mm_per_s": null}, "Au2": {"isomer_shift_mm_per_s": null}}}, "ground_state": {"method": "r²SCAN", "program": "dft", "energy_above_hull_meV_per_atom": 21, "magnetic_order": "none"}, "notes_on_the_results": {"notes": ["At Au1 the isomer shift comes out as +1.40 mm/s.", "At Au1 the calculation gives a quadrupole splitting of −0.03 mm/s, from Vzz = −0.28 along c and η = 0 (a coarser mesh of k-points changes it by 0.09 mm/s), with Vzz in 10²¹ V/m². The mesh changes the quadrupole splitting by more than its size, so it isn't given as a value.", "At Au2 the isomer shift comes out as +1.46 mm/s.", "At Au2 the calculation gives a quadrupole splitting of +0.04 mm/s, from Vzz = +0.37 along c and η = 0 (a coarser mesh of k-points changes it by 0.10 mm/s), with Vzz in 10²¹ V/m². The mesh changes the quadrupole splitting by more than its size, so it isn't given as a value.", "By Löwdin's projections, Au1's d orbitals hold 9.81 electrons, and dxy + dx²−y² − (dxz + dyz)/2 − dz² is 0.00, with z along the axis of Vzz; Au2's d orbitals hold 9.81 electrons, and dxy + dx²−y² − (dxz + dyz)/2 − dz² is 0.00, with z along the axis of Vzz. These counts move charge from anions to cations, so they compare only between sites with like neighbours, and to about 0.03 electron. A positive imbalance makes Vzz more positive, but uneven p orbitals, which aren't counted, often outweigh it.", "The isomer shift is against a source in Pt, from the density at the nucleus by a straight line that is fitted to the measured shifts of 12 sites. It misses those by nearly a fifth of their range, so the shift isn't given as a value."]}, "run_times": {"this_property": ["r²SCAN single point with electric field gradients (16 atoms, 676 k-points, 800 eV cutoff): 66 s on 16 vCPUs (Intel Xeon).", "r²SCAN single point with electric field gradients (16 atoms, 324 k-points, 800 eV cutoff): 2.5 min on 4 vCPUs (Intel Xeon).", "r²SCAN single point (16 atoms, 768 k-points): 19 s on 16 vCPUs (AMD EPYC).", "Together these used 32 vCPU-minutes."]}}